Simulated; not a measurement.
{"formula": "La2PdZn5", "space_group": "Cmcm", "property": "orbital make-up of the electronic states", "method": {"name": "r²SCAN, with Löwdin's projections of the states", "program": "our DFT code", "known_error": "In our tests on 61 crystals, our DFT code and VASP agreed within 0.05 eV on a centre and 1 point on a share nine times in ten, but another choice of orbitals often changes a share by 10 to 60% of itself, and typically moves a centre by 0.1 eV, or by 0.3 for an early metal's d and 0.7 for a metal's p."}, "notes": ["Our DFT code projects the states on free atoms' orbitals, made orthogonal by Löwdin's method, and our own script averages over energy, so counts and shares are approximate.", "A shell's centre is the mean energy of the middle 80% of its filled states, over all its element's atoms, and its marks are the means around their 10% and 90% points. Its count includes its share of the bonds, so a formally empty shell has one too.", "In our tests against measurement (in arXiv:1505.05245 and arXiv:2007.11150), r²SCAN put the d states of Zn and Cd 1.6 to 3.2 eV too high.", "Energies are from the Fermi level, and states are counted down to −12 eV, or −17 for La 5d and Zn 3d. A shell may have gaps between its marks, so its centre is a mean and needn't be a level. Weight in a distant band can pull a mark far out, and the centre too.", "Densities of states are of both spins, and are converged to about 5%, except beside narrow peaks and in dips. Those at the Fermi level are averaged over about 0.1 eV, so beside a steep edge they take in its tail.", "The d shell of La is wide enough to take in part of the neighbours' states, so its weight in the filled states and at the Fermi level can be too high.", "The f shell of La is empty in the free atom, so its count is mixed in from other states, and its weight in the filled states and at the Fermi level depends much on the projection."], "caution": "Some of these results are doubtful; see the notes after them.", "values": {"filled_shells": {"La 5d": {"electrons_per_atom": 2.7, "centre_eV": -2.07, "lower_mark_eV": -5.7, "upper_mark_eV": -0.2}, "La 4f": {"electrons_per_atom": 0.2, "centre_eV": -1.5, "lower_mark_eV": -4.5, "upper_mark_eV": -0.2}, "Pd 4d": {"electrons_per_atom": 9.4, "centre_eV": -3.09, "lower_mark_eV": -3.7, "upper_mark_eV": -2.4}, "Zn 3d": {"electrons_per_atom": 10.0, "centre_eV": -7.35, "lower_mark_eV": -7.8, "upper_mark_eV": -6.9}}, "states_at_the_fermi_level_per_eV_per_atom": 0.58, "mean_states_per_eV_per_atom_in_ranges_from_the_fermi_level": {"−1.5 to 0 eV": 0.5, "−0.3 to 0 eV": 0.61, "0 to 0.3 eV": 0.54, "0 to 1.5 eV": 0.55}, "shares_at_the_fermi_level_percent": {"La 5d": 47, "La 4f": 5, "Pd 4d": 2, "Zn 3d": 1, "the rest": 45}, "states_at_the_fermi_level_per_eV_per_atom_of_its_element": {"La 5d": 1.08, "La 4f": 0.12, "Pd 4d": 0.11, "Zn 3d": 0.009}}, "structure": {"cell": {"a": 4.346, "b": 16.514, "c": 9.073}, "sites": [["La", "4a", 0, 0, 0], ["La", "4c", 0, 0.1942, 0.25], ["Pd", "4c", 0, 0.5552, 0.25], ["Zn", "4c", 0, 0.3991, 0.25], ["Zn", "8f", 0, 0.1862, 0.6119], ["Zn", "8f", 0, 0.3458, 0.5153]], "relaxed_in": "r²SCAN", "starting_structure": "a calculated one from the Alexandria database"}, "ground_state": {"method": "r²SCAN", "program": "our DFT code", "energy_above_hull_meV_per_atom": 29, "magnetic_order": "none"}, "notes_on_the_results": {"notes": ["Within 1.5 eV of the Fermi level the density of states, per eV and atom and averaged over about 0.1 eV, is highest (0.66) at −0.60 eV. Within 1.5 eV of the Fermi level it is lowest (0.29) at the lower end of that range.", "The rest of the states lies in shells that aren't named, such as most elements' outer s, or in no orbital, as between the atoms. At the Fermi level it is so large that the named shells are a poor description. Most metals' empty p shells aren't projected on, so their neighbours' counts and shares take in part of that weight."]}, "run_times": {"this_property": ["Our DFT code, r²SCAN single point with density of states (16 atoms, 324 k-points, 2,048-point k-mesh for the density of states): 98 s on 16 vCPUs (AMD EPYC)."]}}